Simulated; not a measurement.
{"formula": "VPS4", "space_group": "C2/m", "property": "dielectric response", "method": {"name": "r²SCAN+rVV10 finite displacements for the vibrations and the Born charges, by forces and Berry phases, and HSE06 perturbation theory for the electronic permittivity, at 0 K, in its magnetic order", "program": "dft", "known_error": "In our tests of this method on magnetic insulators in which HSE06 gave a value, most of them with a U, the electronic permittivity was typically 5% from the measured one (12 crystals, whose mean errors reached 10%), and the static one typically 7% (15, many measured at room temperature, whose mean errors reached 21%), but no tested crystal was made of layers or chains."}, "notes": ["Perturbation theory here doesn't take r²SCAN with spin, so the electronic permittivity is HSE06's, on the same structure.", "The indices and the reflectance, at normal incidence, hold well below the gap and above the vibrations, and the polarisability is by Clausius and Mossotti's relation. A single permittivity is a mean over directions, and the single index and the reflectance follow from the mean electronic permittivity. The principal indices are listed lowest first, and the birefringence is their spread.", "Tensors have x along a and y in the plane of a and b, and a Born tensor is that of the atom at its site's listed position, with a row for each direction of the field. An element's sites are numbered in the structure's order.", "The listed frequencies are harmonic, at Γ and transverse, with each degenerate set given once, and a negative one is imaginary. Stability away from Γ wasn't calculated.", "The remaining notes are on the crystal's structure and ground state.", "Without a U, the gap in r²SCAN+rVV10 of a compound with moments on an open d shell can be several times too narrow.", "r²SCAN+rVV10 can choose the wrong magnetic order, or give one to a crystal that really has none."], "caution": "Some of these results are doubtful; see the notes after them.", "values": {"static_permittivity": null, "electronic_permittivity": 6.22, "ionic_permittivity": null, "refractive_index": 2.49, "principal_refractive_indices": [2.084, 2.526, 2.816], "birefringence": 0.732, "reflectance_below_the_gap": 0.183, "electronic_polarisability_Å3_per_formula_unit": 18.7, "static_permittivity_tensor": null, "electronic_permittivity_tensor": [[7.84, 0, -0.57], [0, 6.38, 0], [-0.57, 0, 4.44]], "born_charges_e": [{"site": "V", "mean": 3.12, "tensor": [[4.77, 0, -1.94], [0, 2.85, 0], [-1.0, 0, 1.76]]}, {"site": "P", "mean": 3.22, "tensor": [[5.67, 0, 1.18], [0, 3.38, 0], [-0.36, 0, 0.62]]}, {"site": "S1", "mean": -1.96, "tensor": [[-3.55, 0, -0.58], [0, -1.94, 0], [0.07, 0, -0.38]]}, {"site": "S2", "mean": -1.06, "tensor": [[-1.42, 0, 0.07], [0, -1.29, 0], [0.35, 0, -0.45]]}, {"site": "S3", "mean": -1.67, "tensor": [[-2.73, -1.0, 0.63], [-0.8, -1.49, 0.03], [0.48, -0.02, -0.77]]}], "infrared_active_frequencies_cm-1": [97, 138, 171, 204, 211, 220, 248, 260, 302, 312, 314, 396, 489, 547, 578], "permittivity_that_each_adds": null, "other_optical_frequencies_cm-1": [-91, 89, 115, 121, 141, 144, 169, 209, 213, 255, 255, 295, 314, 318, 404, 502, 550, 576], "highest_polar_longitudinal_frequency_cm-1": 606}, "structure": {"cell": {"a": 10.899, "b": 7.277, "c": 6.225, "beta": 91.45}, "sites": [["V", "4g", 0, 0.247, 0], ["P", "4i", 0.3013, 0, 0.1685], ["S", "4i", 0.1098, 0, 0.1981], ["S", "4i", 0.3671, 0, 0.8604], ["S", "8j", 0.1313, 0.2646, 0.699]], "relaxed_in": "r²SCAN+rVV10", "starting_structure": "a calculated one from the Open Quantum Materials Database"}, "ground_state": {"method": "r²SCAN+rVV10", "program": "dft", "energy_above_hull_meV_per_atom": 0, "magnetic_order": "antiferromagnetic"}, "notes_on_the_results": {"notes": ["Light that passes straight through the layers has indices of 2.526 and 2.787, which differ by 0.261.", "The static permittivity is too unsure to count as a result. A vibration at Γ is imaginary, at 91i cm⁻¹, so in r²SCAN+rVV10 the crystal would distort, unless zero-point motion or heat holds it. The ions' response holds only at a minimum. Moving the atoms along the vibration at 91i cm⁻¹ would lower the space group to P-1. As calculated, the static permittivity would be 9.11 along b, and from 4.73 to 69.0 in the plane of a and c, with a mean of 27.6.", "The lowest optical vibration's kinetic energy is 71% V and 24% S, and the highest one's 59% P and 41% S.", "By site, the lowest vibration's kinetic energy is 71% V and 16% S3.", "Where the gap without exact exchange is narrow or closed, as it is here, HSE06's electronic permittivity can be far off.", "The structure's symmetry forbids piezoelectricity.", "For comparison, the crystal was relaxed again and calculated wholly in PBEsol, with a U of 2.4 eV on V, without dispersion forces. Its volume there is 2.6% larger. Its gap on the k-mesh is then 0.87 eV. That gives a mean electronic permittivity of 7.50 and a static one of 14.0, with the lowest vibration at 75 cm⁻¹. That relaxation, and any run in PBEsol with phonons or Berry phases, count in this record's times, but not in its values."]}, "run_times": {"this_property": ["r²SCAN+rVV10 finite-difference Γ-point phonons with their ground state (24 atoms, 75 k-points, spin-polarised): 42 min on 16 vCPUs (Intel Xeon).", "r²SCAN+rVV10 single point with Berry-phase polarisation, 22 runs (24 atoms, 5×5×5 k-mesh, spin-polarised): 55 s to 2.2 min each on 16 vCPUs, summing to 33 min.", "HSE06 single point (24 atoms, 18 k-points, spin-polarised): 3.8 min on 16 vCPUs (Intel Xeon).", "HSE06 DFPT permittivity and Born charges with their ground state (24 atoms, 18 k-points, further k-points of its own for the field's response, spin-polarised): 15 min on 32 vCPUs (Intel Xeon).", "PBEsol+U single point, 4 runs (24 atoms, spin-polarised): from 10 s (16 k-points, light settings) to 20 s (24 k-points) on 4 vCPUs (AMD EPYC), summing to 56 s.", "PBEsol+U single point (24 atoms, 128 k-points, spin-polarised): 28 s on 16 vCPUs (AMD EPYC).", "PBEsol+U search for the lowest filling of the orbitals, 2 runs (24 atoms, 8 k-points, spin-polarised, light settings): 10 to 42 s each on 4 vCPUs (AMD EPYC).", "PBEsol+U relaxation, 2 runs (24 atoms, spin-polarised): 23 s (75 k-points, 2 steps) and 24 s (45 k-points, 8 steps) on 16 vCPUs (AMD EPYC).", "PBEsol+U single point with band energies, 2 runs (24 atoms, 75 k-points, spin-polarised): 14 s (bands at 11 k-points) and 30 s (bands at 90 k-points) on 16 vCPUs (AMD EPYC).", "PBEsol+U DFPT Γ-point phonons, permittivity and Born charges with their ground state (24 atoms, 45 k-points, further k-points of its own for the field's response, spin-polarised): 4.4 min on 16 vCPUs (Intel Xeon).", "Together these used 31 vCPU-hours."]}}